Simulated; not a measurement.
{"formula": "AgPuBr5", "space_group": "C2/c", "property": "effective masses", "method": {"name": "r²SCAN+rVV10 without spin–orbit coupling or phonons, as the bare bands' conductivity masses, averaged over each edge's carriers at 300 K", "program": "The DFT code and BoltzTraP2 26.3.1"}, "notes": ["A carrier's mass is the harmonic mean over directions.", "The distance to the next band is the least at one k-point, among the states within 0.1 eV of the edge.", "A density-of-states mass is that of one band with both spins which would hold as many carriers.", "The moments are held in their order, which a real crystal may have lost at 300 K. Another order, even of nearly the same energy, can halve or double a heavy mass.", "In reality an actinide's 5f bands are much changed by spin–orbit coupling and by correlation, which are left out, so the figures for any edge that is made of them are only a rough guide.", "Coordinates of k are in the reciprocal axes of the conventional cell.", "The remaining notes are on the crystal's structure and ground state.", "A partly filled 5f shell has several states in r²SCAN, and a calculation can end in one that is up to 0.1 eV per atom above the lowest, with another gap and another ranking of the magnetic orders.", "r²SCAN puts the filled 5f levels of plutonium too high and the empty ones too low, so the real gap may be much wider than r²SCAN's, as it was by 1.5 to 2 eV in our tests of three dioxides.", "r²SCAN+rVV10 can choose the wrong magnetic order, or give one to a crystal that really has none."], "caution": "Some of these results are doubtful; see the notes after them.", "values": {"electron_mass_mₑ": 8.9, "electron_masses_by_direction_mₑ": {"at 10° from [10−1]": 5.9, "along b": 11, "at 9° from [101]": 13}, "electron_density_of_states_mass_mₑ": 4.6, "effective_density_of_conduction_states_at_300_K_per_cm3": 2.5e+20, "conduction_bottom_at": "zone-boundary point k = (1, 0, 0)", "distance_to_the_next_conduction_band_of_its_spin_eV": 0.0, "distance_to_the_conduction_bottom_of_the_other_spin_eV": 1.42, "hole_mass_mₑ": 10, "hole_masses_by_direction_mₑ": {"at 4° from c": 6.8, "along b": 13, "at 4° from the normal to the bc plane": 14}, "hole_density_of_states_mass_mₑ": 7.7, "effective_density_of_valence_states_at_300_K_per_cm3": 5.3e+20, "valence_top_at": "near k = (0, 0.62, 0)", "distance_to_the_next_valence_band_of_its_spin_eV": 0.0, "distance_to_the_valence_top_of_the_other_spin_eV": 0.09}, "structure": {"cell": {"a": 10.609, "b": 8.957, "c": 10.717, "beta": 115.86}, "sites": [["Ag", "4e", 0, 0.0902, 0.25], ["Pu", "4c", 0.25, 0.25, 0], ["Br", "4e", 0, 0.7085, 0.25], ["Br", "8f", 0.1051, 0.3258, 0.1445], ["Br", "8f", 0.1857, 0.0465, 0.5057]], "relaxed_in": "r²SCAN+rVV10", "starting_structure": "a calculated one from the Alexandria database"}, "ground_state": {"method": "r²SCAN+rVV10", "program": "dft", "energy_above_hull_meV_per_atom": 62, "magnetic_order": "ferromagnetic", "kind_of_order_is_decided_in_this_method": false}, "notes_on_the_results": {"notes": ["The gap of these bands, 0.45 eV, is well under HSE06's, 1.27, so their edges may be other states than the real ones, or have other shapes.", "The remaining notes are on the crystal's structure and ground state.", "The crystal's relaxation moved far from the starting structure.", "The ground state's moments on plutonium are the spins alone, without the orbital moments that spin–orbit coupling brings. The real moments on plutonium, and their order, may be quite different, or they may vanish.", "The magnetic order is undecided, since the lowest states are too close to rank with confidence.", "The gap depends on the order: in r²SCAN+rVV10 and on the same k-points, another state, with opposed spins and no net moment, has a gap that is 0.07 eV wider."], "on_the_method": {"known_error": "We have no test on magnets or on bands as narrow as its electrons' and holes', whose masses depend strongly on the functional, and whose real carriers often hop as small polarons."}}, "run_times": {"this_property": ["r²SCAN+rVV10 single point with band energies, 6 runs (14 atoms, 128 k-points, spin-polarised): from 1.9 min (bands at 1 k-point) to 5.1 min (bands at 144 k-points) on 16 vCPUs (Intel Xeon), summing to 20 min.", "BoltzTraP2, band interpolation and Boltzmann transport (14 atoms, 13 bands, 423 irreducible k-points): 9 s on 4 vCPUs (AMD EPYC).", "Together these used 5.4 vCPU-hours."]}}